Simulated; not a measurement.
{"formula": "Na2Ni2NpTe4", "space_group": "C2/m", "property": "Bader charges", "method": {"name": "r²SCAN+rVV10, with Bader's analysis of the density", "program": "our DFT code", "known_error": "In our tests on over 100 crystals, our DFT code's and VASP's mean charges of an element differed by 0.01 e in the median, and by about 0.3 e at most, in perchlorates, where our DFT code's match a calculation with all the electrons."}, "notes": ["Sites are numbered by element in the order of the structure's list, and are given only where an element's atoms differ by 0.05 e or more.", "A Bader charge is not an oxidation state: in a salt it's usually smaller, and in an alloy it also counts how the atoms share the space.", "Our own script averages the atoms' charges, and gives any maximum of the density on a bond between two like atoms of a non-metal or metalloid to those atoms.", "Electrons between the atoms, as in an electride, count as an atom's unless the density has a maximum there.", "The values leave out spin–orbit coupling.", "The remaining notes are on the crystal's structure and ground state.", "A partly filled 5f shell has several states in r²SCAN, and a calculation can end in one that is up to 0.1 eV per atom above the lowest, with another gap and another ranking of the magnetic orders. In our tests, r²SCAN's volumes for metals with moments on uranium, plutonium or americium ran from 6% too small to 15% too large.", "The ground state's moments on neptunium are the spins alone, without the orbital moments that spin–orbit coupling brings. The real moments on neptunium, and their order, may be quite different, and in many such metals they vanish.", "DFT can miss strong correlation in the 5f bands of neptunium, so the real states at the Fermi level may be quite different.", "r²SCAN+rVV10 can give a metal moments that are too large, or that the real one lacks, and can choose the wrong order."], "caution": "The crystal's structure or ground state is in some doubt; see the notes after the results.", "values": {"mean_charges_e": {"Na": 0.86, "Ni": 0.15, "Np": 1.58, "Te": -0.9}, "charges_of_unlike_sites_e": {"Te1": -0.76, "Te2": -1.04}, "mean_basin_volumes_Å3": {"Na": 10.5, "Ni": 14.9, "Np": 22.0, "Te": 41.2}}, "structure": {"cell": {"a": 15.481, "b": 4.117, "c": 8.061, "beta": 112.25}, "sites": [["Na", "4i", 0.1264, 0, 0.5506], ["Ni", "4i", 0.3029, 0, -0.0039], ["Np", "2a", 0, 0, 0], ["Te", "4i", 0.2121, 0, 0.2081], ["Te", "4i", 0.4703, 0, 0.251]], "relaxed_in": "r²SCAN+rVV10", "starting_structure": "a calculated one from the Alexandria database"}, "ground_state": {"method": "r²SCAN+rVV10", "program": "our DFT code", "energy_above_hull_meV_per_atom": 110, "magnetic_order": "ferrimagnetic", "kind_of_order_is_decided_in_this_method": false}, "notes_on_the_results": {"notes": ["The remaining notes are on the crystal's structure and ground state.", "The magnetic order is undecided, since the lowest states are too close to rank with confidence."]}, "run_times": {"this_property": ["Our DFT code, r²SCAN+rVV10 single point with Bader charges (9 atoms, 480 k-points, spin-polarised): 1.7 min on 16 vCPUs (Intel Xeon)."]}}